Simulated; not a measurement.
{"formula": "Y6MgRu5", "space_group": "Immm", "property": "orbital make-up of the electronic states", "method": {"name": "r²SCAN, with Löwdin's projections of the states", "program": "our DFT code", "known_error": "In our tests on 61 crystals, our DFT code and VASP agreed within 0.05 eV on a centre and 1 point on a share nine times in ten, but another choice of orbitals often changes a share by 10 to 60% of itself, and typically moves a centre by 0.1 eV, or by 0.3 for an early metal's d and 0.7 for a metal's p."}, "notes": ["Our DFT code projects the states on free atoms' orbitals, made orthogonal by Löwdin's method, and our own script averages over energy, so counts and shares are approximate.", "A shell's centre is the mean energy of the middle 80% of its filled states, over all its element's atoms, and its marks are the means around their 10% and 90% points. Its count includes its share of the bonds, so a formally empty shell has one too.", "Energies are from the Fermi level, and states are counted down to −12 eV, or −17 for Y 4d. A shell may have gaps between its marks, so its centre is a mean and needn't be a level. Weight in a distant band can pull a mark far out, and the centre too.", "Densities of states are of both spins, and are converged to about 5%, except beside narrow peaks and in dips. Those at the Fermi level are averaged over about 0.1 eV, so beside a steep edge they take in its tail.", "The rest of the states lies in shells that aren't named, such as most elements' outer s, or in no orbital, as between the atoms. Most metals' empty p shells aren't projected on, so their neighbours' counts and shares take in part of that weight.", "The d shell of Y is wide enough to take in part of the neighbours' states, so its weight in the filled states and at the Fermi level can be too high."], "structure": {"cell": {"a": 4.876, "b": 6.925, "c": 14.526}, "sites": [["Y", "4g", 0, 0.2673, 0], ["Y", "8l", 0, 0.2413, 0.3268], ["Mg", "2b", 0, 0.5, 0.5], ["Ru", "2c", 0.5, 0.5, 0], ["Ru", "4i", 0, 0, 0.1614], ["Ru", "4j", 0.5, 0, 0.3333]], "relaxed_in": "r²SCAN", "starting_structure": "a calculated one from the Alexandria database"}, "values": {"filled_shells": {"Y 4d": {"electrons_per_atom": 2.1, "centre_eV": -1.77, "lower_mark_eV": -3.0, "upper_mark_eV": -0.5}, "Ru 4d": {"electrons_per_atom": 7.5, "centre_eV": -1.48, "lower_mark_eV": -2.6, "upper_mark_eV": -0.6}}, "states_at_the_fermi_level_per_eV_per_atom": 0.57, "mean_states_per_eV_per_atom_in_ranges_from_the_fermi_level": {"−1.5 to 0 eV": 1.58, "−0.3 to 0 eV": 0.65, "0 to 0.3 eV": 0.43, "0 to 1.5 eV": 0.42}, "shares_at_the_fermi_level_percent": {"Y 4d": 42, "Ru 4d": 35, "the rest": 24}, "states_at_the_fermi_level_per_eV_per_atom_of_its_element": {"Y 4d": 0.47, "Ru 4d": 0.47}}, "ground_state": {"method": "r²SCAN", "program": "our DFT code", "energy_above_hull_meV_per_atom": 31, "magnetic_order": "none"}, "notes_on_the_results": {"notes": ["Within 1.5 eV of the Fermi level the density of states, per eV and atom and averaged over about 0.1 eV, is highest (2.67) at −1.45 eV. It stays above half of that from −1.73 to −0.58 eV, which reaches beyond those 1.5 eV. Within 1.5 eV of the Fermi level it is lowest (0.29) at +1.20 eV."]}, "run_times": {"this_property": ["Our DFT code, r²SCAN single point with density of states (12 atoms, 8×8×8 k-mesh, 14×14×14 k-mesh for the density of states): 58 s on 16 vCPUs (AMD EPYC)."]}}